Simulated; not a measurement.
{"formula": "MnPtO4", "space_group": "P2_1/c", "property": "orbital make-up of the electronic states", "method": {"name": "r²SCAN+U (U = 1.7 eV on Mn), with Löwdin's projections of the states", "program": "our DFT code", "known_error": "In our tests on eleven compounds of Cr to Ni, VASP's U, which acts on other orbitals than our DFT code's, gave the d states 1 to 9 points more of the valence edge, in one made the lowest empty state another band's, and moved the d states' centre up by up to 0.4 eV and the anion's p down by up to 0.6 in the five where those were compared, while another choice of orbitals often changes a share by 10 to 60% of itself."}, "notes": ["Our DFT code projects the states on free atoms' orbitals, made orthogonal by Löwdin's method, and our own script averages over energy, so counts and shares are approximate.", "A shell's centre is the mean energy of the middle 80% of its filled states, over all its element's atoms, and its marks are the means around their 10% and 90% points. Its count includes its share of the bonds, so a formally empty shell has one too.", "What a shell has below the lowest energy that is counted, as in the 2s bands of N, O and F, is left out, so its count can be short.", "Energies are from the valence-band top, and states are counted down to −12 eV. A shell may have gaps between its marks, so its centre is a mean and needn't be a level. Weight in a distant band can pull a mark far out, and the centre too.", "The U lowers the filled states of the shell that it acts on and raises the empty ones, so these figures depend on its size.", "The shares of the highest filled and the lowest empty state are means over any states that are degenerate with them. Those within 0.3 eV can differ, since a flatter band nearby can outweigh that state.", "The rest of the states lies in shells that aren't named, such as most elements' outer s, or in no orbital, as between the atoms. Most metals' empty p shells aren't projected on, so their neighbours' counts and shares take in part of that weight.", "These states are calculated without spin–orbit coupling, which would split Pt 5d.", "The remaining notes are on the crystal's structure and ground state.", "In our tests on oxides, the gap in r²SCAN with a U missed measured ones by 0.5 eV on average, and was about as often too wide as too narrow.", "r²SCAN+U can choose the wrong magnetic order, or give one to a crystal that really has none."], "caution": "The crystal's structure or ground state is in some doubt; see the notes after the results.", "structure": {"cell": {"a": 5.301, "b": 4.554, "c": 5.313, "beta": 110.84}, "sites": [["Mn", "2a", 0, 0, 0], ["Pt", "2d", 0.5, 0, 0.5], ["O", "4e", 0.1307, 0.1807, 0.3439], ["O", "4e", 0.3518, 0.6549, 0.6247]], "relaxed_in": "r²SCAN+U (U = 1.7 eV on Mn)", "starting_structure": "a calculated one from the Alexandria database"}, "values": {"filled_shells": {"Mn 3d": {"electrons_per_atom": 4.8, "centre_eV": -4.9, "lower_mark_eV": -7.3, "upper_mark_eV": -2.2}, "Pt 5d": {"electrons_per_atom": 7.5, "centre_eV": -4.34, "lower_mark_eV": -7.8, "upper_mark_eV": -0.9}, "O 2p": {"electrons_per_atom": 4.9, "centre_eV": -4.3, "lower_mark_eV": -7.5, "upper_mark_eV": -1.2}}, "shares_within_0.3_eV_of_the_valence_band_top_percent": {"O 2p": 56, "Pt 5d": 36, "Mn 3d": 5, "the rest": 3}, "shares_within_0.3_eV_of_the_conduction_band_bottom_percent": {"Mn 3d": 45, "O 2p": 23, "Pt 5d": 21, "the rest": 11}, "shares_of_the_highest_filled_state_percent": {"O 2p": 57, "Pt 5d": 31, "Mn 3d": 9, "the rest": 3}, "shares_of_the_lowest_empty_state_percent": {"Mn 3d": 61, "O 2p": 15, "Pt 5d": 13, "the rest": 11}}, "ground_state": {"method": "r²SCAN+U", "program": "our DFT code", "energy_above_hull_meV_per_atom": 6, "magnetic_order": "antiferromagnetic"}, "notes_on_the_results": {"notes": ["The remaining notes are on the crystal's structure and ground state.", "The electrons with a U may settle in several states, and this is the lowest that a search found in this cell."]}, "run_times": {"this_property": ["Our DFT code, r²SCAN+U single point with density of states (12 atoms, 252 k-points, 1,452-point k-mesh for the density of states, spin-polarised): 83 s on 16 vCPUs (AMD EPYC)."]}}